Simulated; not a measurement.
{"material": "amorphous SiO₂/largely crystalline HfO₂ with an oxide layer of 75% Mg and 25% Y", "family": "dipole layers between amorphous silica and largely crystalline hafnia", "design": {"dopant": "Mg", "codopant": "Y", "share": 25}, "added_cations_1e14_per_cm2": {"Mg": 5.44, "Y": 1.81}, "method": "Learned potentials made this structure. NEP89 quenched the two films, and PET-MAD relaxed them, and then, with every mass set to 25 u, melted the middle of the stack at 5000 K, held it at 3200 K for 4.5 ps, cooled it to 1400 K in 9 ps and then to 100 K, and relaxed it. r²SCAN at 500 eV (PAW, Γ point, dipole correction) then relaxed it for up to 12 steps, towards 0.12 eV/Å. Atoms tagged 0 stayed where the potentials put them, and those tagged 2 moved as one body. The undoped stacks' and crystalline oxides' values were calculated beforehand in the DFT code, with the same PAW files. A threshold shift is the vacuum step of a blank, which is the same stack with a layer of HfO₂, less this stack's.", "check_against_measurements": "This method missed its check: for six elements, differences between mean shifts were 0.32 V off, where 0.25 was allowed and predicting no change gives 0.44. That supports a large change's direction, and not its size. The other quantities are unchecked. Measured with Y alone, in other stacks: −0.14 V for 0.1 nm of its oxide, and −0.22 V for 0.7 nm (Zheng et al., IEEE Transactions on Electron Devices, 2022).", "limits": "There is no silicon channel, gate metal or fixed charge, and the layer was put at the interface by hand. The potentials have no explicit long-range electrostatics. PET-MAD's energies favour large dipoles more than r²SCAN's do, so it probably exaggerates differences between layers. The slab's free faces can set its gap. The melt's height is fixed by an assumed volume for each oxide, which the added thickness mostly repeats.", "note": "This is one small glass. Its step scatters from glass to glass by 0.6 to 1.2 V, depending on the layer, so only the mean of many is a prediction. A state's shares are as the DFT code divides it among the atoms, and another division would give other shares.", "zero_of_the_shifts": "The blank only adds HfO₂ to HfO₂, which should shift nothing, yet its vacuum step lies 0.26 ± 0.05 V from that of the stack with no layer, for an unknown cause. So the zero of these shifts is unsure by about that much, and those from the blank were mostly more negative than the measured ones.", "threshold_shift_of_all_cells_V": {"mean": -0.3, "standard_error": 0.068, "cells": 128, "mean_from_the_stack_with_no_layer": -0.035}, "r2SCAN": {"vacuum_step_hafnia_less_silica_eV": -1.546, "slab_gap_eV": 4.273, "highest_filled_state_shares": {"Si": 0.0, "O": 0.96, "Hf": 0.04, "Mg": 0.0, "Y": 0.0}, "lowest_empty_state_shares": {"Si": 0.0, "O": 0.43, "Hf": 0.57, "Mg": 0.0, "Y": 0.0}, "threshold_shift_V": -0.546, "largest_force_left_eV_per_angstrom": 0.102, "dopants": {"Mg": {"effective_coordination_number": 4.08, "oxygen_bond_angstrom": 2.008, "share_of_its_oxygens_on_Si": 0.62, "share_of_its_oxygens_on_Hf": 0.67}, "Y": {"effective_coordination_number": 5.07, "oxygen_bond_angstrom": 2.241, "share_of_its_oxygens_on_Si": 0.45, "share_of_its_oxygens_on_Hf": 0.64}}, "Si_O_Si_bridges": 38, "oxygens_on_one_Si": 21, "O_O_bonds": 0}, "structure_from_the_learned_potentials": {"cell_angstrom": [10.5, 10.5, 28.0], "elements": "Si O Si Si Si O O O O Si O O Si O O O O O Si O O Si O O Si Si O Si O Si O O O O Si O O Si O Si O O O Si Si O Si Si Si O Si O O O Si O O O O O O O O Si O O O O O Si O O O Hf Hf Hf Hf Hf Hf O Hf O Hf O O O O O Hf Hf O O O O Hf O O O Hf O O O O O Hf O O O O Hf Hf Hf Hf O O O O O O O O Hf O Hf O O O Hf O O O O Hf O O O O Hf O Hf O O Hf O O Mg Mg O Y Mg O O Mg O O O Mg O Y Mg O", "tags": "11110110001110111110001100100110001001000111100100111100011001000011011112122121111121212221122221111212121121221211221111211221112211222222122211111111111111111", "positions_angstrom": [[8.814, 6.851, 15.46], [9.118, 8.354, 16.035], [5.647, 9.038, 10.99], [2.695, 7.899, 9.169], [8.864, 7.868, 6.175], [10.337, 1.97, 11.807], [5.634, 6.287, 12.354], [5.533, 2.681, 6.512], [7.373, 4.471, 5.872], [2.384, 2.802, 8.728], [2.47, 7.451, 13.331], [9.253, 3.907, 10.129], [3.703, 2.954, 13.194], [10.433, 10.126, 8.403], [3.197, 9.452, 9.059], [9.127, 1.368, 9.631], [9.071, 8.212, 10.187], [3.289, 1.653, 9.494], [7.918, 7.584, 9.296], [9.747, 3.645, 5.224], [7.304, 3.575, 8.317], [9.928, 2.061, 5.604], [3.487, 3.247, 14.76], [5.133, 5.015, 9.999], [4.35, 5.27, 8.632], [6.373, 3.944, 7.023], [1.978, 7.684, 10.617], [0.784, 9.171, 7.391], [3.167, 4.187, 8.513], [5.332, 4.936, 11.583], [6.554, 3.85, 11.81], [6.188, 0.344, 5.494], [8.029, 0.079, 7.339], [1.421, 7.861, 8.077], [10.084, 2.532, 10.32], [2.064, 2.247, 7.265], [4.922, 0.519, 7.846], [6.492, 3.068, 13.214], [10.311, 8.581, 6.254], [8.949, 4.845, 6.005], [3.718, 6.763, 8.712], [3.992, 4.268, 12.29], [6.852, 10.232, 14.978], [8.479, 4.582, 8.884], [4.127, 0.291, 9.212], [1.906, 10.106, 6.708], [2.13, 1.106, 6.131], [10.054, 9.562, 15.46], [5.07, 1.144, 6.346], [5.334, 5.141, 7.364], [2.775, 8.537, 12.176], [6.39, 9.404, 12.38], [5.214, 0.003, 10.366], [7.841, 5.955, 9.424], [7.746, 10.481, 5.733], [3.649, 1.097, 5.548], [9.071, 6.394, 5.5], [7.641, 1.996, 13.482], [3.434, 9.774, 13.336], [9.815, 1.931, 7.233], [0.899, 1.515, 5.133], [1.422, 9.634, 11.86], [9.45, 4.824, 7.562], [9.256, 0.728, 8.172], [8.181, 7.773, 7.66], [7.981, 8.925, 5.294], [7.712, 7.217, 14.312], [6.179, 4.136, 14.403], [8.751, 1.072, 5.016], [1.854, 5.615, 17.33], [6.485, 8.197, 9.867], [1.008, 2.841, 9.577], [6.885, 0.051, 18.112], [7.064, 9.198, 22.555], [7.123, 5.686, 18.359], [8.814, 6.613, 21.456], [5.312, 1.362, 21.453], [4.385, 7.014, 17.592], [5.312, 6.611, 21.457], [10.139, 6.04, 15.058], [10.462, 0.736, 18.468], [5.215, 1.748, 19.421], [2.851, 9.54, 15.273], [1.455, 4.392, 16.345], [1.811, 10.492, 22.924], [9.456, 9.33, 18.742], [0.067, 5.205, 20.976], [3.092, 5.369, 18.373], [0.064, 9.2, 22.556], [1.812, 6.612, 21.46], [0.06, 10.454, 20.971], [1.787, 1.089, 19.407], [0.255, 2.526, 17.644], [3.561, 10.449, 20.969], [0.063, 3.948, 22.557], [7.064, 2.475, 21.165], [1.811, 2.798, 22.981], [8.336, 3.968, 18.272], [8.257, 1.475, 15.281], [4.282, 0.348, 15.781], [8.519, 6.915, 19.317], [8.814, 8.049, 22.983], [1.916, 10.352, 17.259], [5.312, 10.49, 22.926], [7.592, 8.943, 19.139], [0.064, 7.73, 21.165], [9.474, 10.203, 14.049], [1.59, 0.745, 14.746], [8.811, 10.491, 22.93], [2.771, 9.762, 19.015], [8.814, 1.362, 21.455], [3.563, 9.198, 22.554], [4.088, 3.577, 19.202], [1.813, 8.052, 22.984], [4.357, 9.062, 18.106], [4.644, 8.17, 15.666], [7.065, 10.448, 20.97], [3.562, 7.724, 21.168], [2.52, 6.837, 16.452], [6.673, 7.992, 17.591], [0.937, 8.766, 15.212], [7.052, 2.23, 18.574], [0.062, 2.482, 21.162], [1.122, 0.855, 12.832], [3.803, 2.916, 17.437], [7.064, 7.725, 21.166], [8.81, 5.24, 22.927], [5.781, 9.742, 16.612], [8.78, 1.443, 19.338], [0.4, 5.932, 17.964], [5.313, 2.798, 22.98], [3.559, 5.197, 20.974], [9.838, 4.281, 16.866], [5.407, 6.574, 19.314], [7.06, 5.199, 20.972], [3.562, 2.475, 21.166], [5.311, 5.239, 22.93], [3.562, 3.946, 22.557], [8.814, 2.799, 22.983], [1.81, 1.364, 21.452], [5.919, 4.028, 18.788], [5.313, 8.049, 22.98], [7.063, 3.946, 22.555], [1.813, 5.241, 22.936], [1.803, 8.127, 19.26], [1.354, 6.835, 14.731], [7.819, 9.109, 13.617], [5.47, 5.605, 16.669], [2.12, 2.214, 16.308], [5.153, 3.525, 16.032], [2.569, 2.08, 12.483], [8.238, 5.845, 16.608], [0.308, 8.738, 10.447], [6.822, 2.202, 16.553], [4.196, 8.374, 11.339], [5.13, 2.06, 13.138], [10.437, 7.595, 18.927], [9.353, 3.076, 15.407], [5.705, 6.383, 14.444], [5.283, 0.12, 13.564], [9.729, 0.327, 16.46]]}, "structure_after_r2SCAN": {"cell_angstrom": [10.5, 10.5, 28.0], "elements": "Si O Si Si Si O O O O Si O O Si O O O O O Si O O Si O O Si Si O Si O Si O O O O Si O O Si O Si O O O Si Si O Si Si Si O Si O O O Si O O O O O O O O Si O O O O O Si O O O Hf Hf Hf Hf Hf Hf O Hf O Hf O O O O O Hf Hf O O O O Hf O O O Hf O O O O O Hf O O O O Hf Hf Hf Hf O O O O O O O O Hf O Hf O O O Hf O O O O Hf O O O O Hf O Hf O O Hf O O Mg Mg O Y Mg O O Mg O O O Mg O Y Mg O", "tags": "11110110001110111110001100100110001001000111100100111100011001000011011112122121111121212221122221111212121121221211221111211221112211222222122211111111111111111", "positions_angstrom": [[8.99, 6.8, 15.293], [9.292, 8.277, 15.927], [5.674, 9.016, 10.911], [2.708, 7.901, 9.155], [8.864, 7.868, 6.175], [10.388, 1.978, 11.793], [5.79, 6.274, 12.264], [5.533, 2.681, 6.512], [7.373, 4.471, 5.872], [2.384, 2.802, 8.728], [2.621, 7.499, 13.288], [9.268, 3.904, 10.122], [3.836, 2.924, 13.079], [10.433, 10.126, 8.403], [3.172, 9.466, 9.054], [9.124, 1.365, 9.634], [9.07, 8.2, 10.211], [3.284, 1.651, 9.492], [7.938, 7.573, 9.284], [9.747, 3.645, 5.224], [7.304, 3.575, 8.317], [9.928, 2.061, 5.604], [3.647, 3.18, 14.65], [5.182, 5.023, 9.952], [4.35, 5.27, 8.632], [6.373, 3.944, 7.023], [2.001, 7.652, 10.606], [0.784, 9.171, 7.391], [3.167, 4.187, 8.513], [5.452, 4.924, 11.513], [6.663, 3.819, 11.668], [6.188, 0.344, 5.494], [8.029, 0.079, 7.339], [1.421, 7.861, 8.077], [10.092, 2.529, 10.312], [2.064, 2.247, 7.265], [4.922, 0.519, 7.846], [6.631, 3.019, 13.062], [10.311, 8.581, 6.254], [8.949, 4.845, 6.005], [3.718, 6.763, 8.712], [4.118, 4.272, 12.232], [7.016, 10.177, 14.825], [8.484, 4.574, 8.882], [4.122, 0.295, 9.207], [1.906, 10.106, 6.708], [2.13, 1.106, 6.131], [10.192, 9.501, 15.319], [5.07, 1.144, 6.346], [5.334, 5.141, 7.364], [2.846, 8.527, 12.059], [6.433, 9.347, 12.292], [5.212, -0.002, 10.354], [7.858, 5.951, 9.427], [7.746, 10.481, 5.733], [3.649, 1.097, 5.548], [9.071, 6.394, 5.5], [7.772, 1.937, 13.314], [3.545, 9.785, 13.155], [9.815, 1.931, 7.233], [0.899, 1.515, 5.133], [1.492, 9.633, 11.763], [9.45, 4.824, 7.562], [9.256, 0.728, 8.172], [8.181, 7.773, 7.66], [7.981, 8.925, 5.294], [7.928, 7.194, 14.122], [6.347, 4.082, 14.262], [8.751, 1.072, 5.016], [2.014, 5.549, 17.161], [6.502, 8.212, 9.769], [1.007, 2.843, 9.562], [7.05, 0.008, 17.938], [7.248, 9.169, 22.362], [7.287, 5.633, 18.177], [8.998, 6.585, 21.263], [5.495, 1.333, 21.261], [4.533, 6.97, 17.423], [5.495, 6.582, 21.264], [10.294, 5.958, 14.892], [10.633, 0.7, 18.294], [5.393, 1.699, 19.238], [2.992, 9.412, 15.07], [1.628, 4.327, 16.172], [1.994, 10.464, 22.732], [9.611, 9.295, 18.582], [0.25, 5.176, 20.784], [3.249, 5.301, 18.202], [0.247, 9.172, 22.363], [1.995, 6.583, 21.268], [0.243, 10.425, 20.779], [1.97, 1.066, 19.213], [0.398, 2.475, 17.457], [3.744, 10.42, 20.777], [0.247, 3.919, 22.365], [7.247, 2.446, 20.973], [1.994, 2.77, 22.788], [8.493, 3.915, 18.069], [8.417, 1.411, 15.1], [4.418, 0.258, 15.572], [8.689, 6.872, 19.122], [8.998, 8.02, 22.79], [2.071, 10.275, 17.092], [5.495, 10.462, 22.734], [7.751, 8.899, 18.947], [0.247, 7.702, 20.973], [9.607, 10.13, 13.904], [1.71, 0.684, 14.608], [8.994, 10.462, 22.738], [2.93, 9.711, 18.834], [8.997, 1.334, 21.263], [3.747, 9.169, 22.361], [4.26, 3.528, 19.026], [1.996, 8.023, 22.792], [4.511, 9.018, 17.934], [4.815, 8.105, 15.501], [7.248, 10.419, 20.777], [3.745, 7.695, 20.976], [2.679, 6.771, 16.28], [6.835, 7.962, 17.4], [1.068, 8.705, 15.075], [7.227, 2.188, 18.391], [0.246, 2.453, 20.97], [1.236, 0.856, 12.725], [3.98, 2.847, 17.278], [7.247, 7.696, 20.974], [8.993, 5.211, 22.735], [5.934, 9.701, 16.445], [8.955, 1.414, 19.154], [0.556, 5.877, 17.776], [5.496, 2.77, 22.787], [3.742, 5.168, 20.781], [10.0, 4.218, 16.663], [5.585, 6.552, 19.134], [7.244, 5.17, 20.779], [3.745, 2.446, 20.974], [5.494, 5.211, 22.737], [3.745, 3.918, 22.365], [8.998, 2.77, 22.79], [1.993, 1.335, 21.259], [6.086, 3.984, 18.616], [5.496, 8.021, 22.788], [7.246, 3.917, 22.363], [1.996, 5.212, 22.744], [1.986, 8.056, 19.076], [1.496, 6.75, 14.595], [7.956, 9.074, 13.402], [5.63, 5.562, 16.523], [2.303, 2.128, 16.155], [5.322, 3.473, 15.883], [2.674, 2.09, 12.37], [8.369, 5.785, 16.404], [0.324, 8.707, 10.42], [6.982, 2.144, 16.372], [4.241, 8.299, 11.202], [5.258, 2.031, 12.993], [10.6, 7.559, 18.713], [9.523, 3.002, 15.213], [5.936, 6.343, 14.34], [5.386, 0.103, 13.479], [9.868, 0.273, 16.306]]}, "run_times": ["melt and quench of 2 cells with the learned potential PET-MAD, 64 runs (161 atoms): 2,203 to 5,291 s each on 4 vCPUs (AMD EPYC, Intel Xeon).", "r²SCAN relaxation, 128 runs (161 atoms): 107 to 1,640 s each on 16 vCPUs (AMD EPYC, Intel Xeon).", "HSE06 single point, 4 runs (161 atoms): 355 to 599 s each on 16 vCPUs (AMD EPYC)."]}